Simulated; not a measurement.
{"formula": "Ba3Si6O9N4", "space_group": "P3", "property": "Bader charges", "method": {"name": "r²SCAN, with Bader's analysis of the density", "program": "our DFT code", "known_error": "In our tests on over 100 crystals, our DFT code's and VASP's mean charges of an element differed by 0.01 e in the median, and by about 0.3 e at most, in perchlorates, where our DFT code's match a calculation with all the electrons."}, "notes": ["Sites are numbered by element in the order of the structure's list, and are given only where an element's atoms differ by 0.05 e or more.", "A Bader charge is not an oxidation state: in a salt it's usually smaller, and in an alloy it also counts how the atoms share the space.", "Our own script averages the atoms' charges, and gives any maximum of the density on a bond between two like atoms of a non-metal or metalloid to those atoms.", "The remaining notes are on the crystal's structure and ground state.", "The gap in r²SCAN is typically 20 to 30% too narrow, by our tests."], "structure": {"cell": {"a": 7.256, "c": 6.794}, "sites": [["Ba", "1a", 0, 0, 0], ["Ba", "1b", "1/3", "2/3", 0.1279], ["Ba", "1c", "2/3", "1/3", 0.1893], ["Si", "3d", 0.0403, 0.7868, 0.4844], ["Si", "3d", 0.451, 0.0739, 0.6963], ["O", "3d", 0.0097, 0.7205, 0.257], ["O", "3d", 0.1187, 0.4106, 0.5449], ["O", "3d", 0.3925, 0.016, 0.9229], ["N", "1a", 0, 0, 0.5334], ["N", "3d", 0.4251, 0.2942, 0.6321]], "relaxed_in": "r²SCAN", "starting_structure": "a calculated one from the Materials Project"}, "values": {"mean_charges_e": {"Ba": 1.65, "Si": 3.26, "O": -1.65, "N": -2.42}, "charges_of_unlike_sites_e": {"O1": -1.62, "O2": -1.7, "O3": -1.63}, "mean_basin_volumes_Å3": {"Ba": 24.9, "Si": 3.0, "O": 16.8, "N": 16.4}}, "ground_state": {"method": "r²SCAN", "program": "our DFT code", "energy_above_hull_meV_per_atom": 0, "magnetic_order": "none"}, "run_times": {"this_property": ["Our DFT code, r²SCAN single point with Bader charges (22 atoms, 150 k-points): 18 s on 16 vCPUs (Intel Xeon)."]}}